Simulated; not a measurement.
{"formula": "Pd2PtSb", "space_group": "P4/mmm", "property": "Mössbauer parameters", "of": {"nucleus": "121Sb"}, "method": {"name": "r²SCAN", "program": "dft", "known_error": "In our tests its isomer shifts missed 16 measured ones by 0.5 mm/s on average, and its quadrupole couplings missed 83 measured ones of various elements, three of them Sb's, by 10% in the median."}, "notes": ["The parameters are for atoms at rest. Velocities are for the γ ray of 37.13 keV. The coupling is eQVzz, for the ground level's tabulated quadrupole moment Q of −543 mb (Stone, IAEA, INDC(NDS)-0833, 2021).", "The isomer shift is against InSb, from the density at the nucleus by a straight line that is fitted to the measured shifts of 16 sites. In our tests that line put InSb itself at +0.47 mm/s, and not at zero. How well it ranks similar crystals hasn't been tested.", "Spin–orbit coupling is left out, which can move the gradients at and beside Pt and Sb. In our tests it moved some heavy elements' by next to nothing, and Bi's in Bi₂Se₃ by over half."], "structure": {"cell": {"a": 4.018, "c": 4.055}, "sites": [["Pd", "2e", 0, 0.5, 0.5], ["Pt", "1a", 0, 0, 0], ["Sb", "1c", 0.5, 0.5, 0]], "relaxed_in": "r²SCAN", "starting_structure": "a calculated one from the Alexandria database"}, "values": {"sites": {"Sb": {"isomer_shift_mm_per_s": 0.74, "quadrupole_coupling_mm_per_s": -0.74, "Vzz_1e21_V_per_m2": 1.69, "asymmetry": 0, "Vzz_axis": "along c"}}}, "ground_state": {"method": "r²SCAN", "program": "dft", "energy_above_hull_meV_per_atom": 86, "magnetic_order": "none"}, "notes_on_the_results": {"notes": ["By Löwdin's projections, Sb's valence shell holds 1.63 s and 3.13 p electrons, of which the p orbital along the axis of Vzz holds 1.03 electrons, and the two across it 1.05 each on average. These counts move charge from anions to cations, so they compare only between sites with like neighbours, and to about 0.03 electron. In our tests an imbalance of under 0.2 electron followed the gradient poorly. In a few test crystals an s electron was worth about −19 mm/s of shift, and a p electron +1."]}, "run_times": {"this_property": ["r²SCAN single point with electric field gradients (4 atoms, 14,896 k-points): 16 s on 16 vCPUs (AMD EPYC).", "r²SCAN single point with electric field gradients (4 atoms, 5,600 k-points): 24 s on 4 vCPUs (AMD EPYC).", "r²SCAN single point (4 atoms, 3,136 k-points): 19 s on 4 vCPUs (AMD EPYC).", "Together these used 7.1 vCPU-minutes."]}}